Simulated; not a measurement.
{"series": "recombinative desorption, as the cover of the other sites changes (reaction: Br* + H* → HBr(g); crystal: Ge; face: (001)-2×1; at facing atoms of two dimer rows (Ge–Br and Sn–H))", "what_changes": "the cover of the other sites", "about": "These values are gathered from the members' own records, and the series may have further members that aren't given here. A pair of members is compared in the methods that have both. The methods disagree on it if two put it in opposite orders, each by more than any stated margin, and it's otherwise too close to tell if one is within that margin. Signs are counted likewise. A percentage is null where the mean size is within the margin. Agreement between methods doesn't show that they're right.", "quantities": [{"quantity": "the largest rise on the whole way from the reactants to the products, any desorption included, in eV", "methods_and_checks": ["Plane-wave PAW DFT on slabs in the DFT code, with no zero-point terms. A learned potential proposed the structures, r²SCAN+rVV10 converged them, and any other method is a single point on those. This sort of step missed our check against measurements. Against 6 measured barriers to the desorption of H₂ from Si, Ge and diamond, and of HCl and HBr from Ge, with zero-point terms added and the lowest of our mechanisms for each, r²SCAN+rVV10 was off by 0.33 eV on average (15% of their mean size), and too high in 4. On the same structures the error was 0.34 eV (15%) in HSE06-D3(BJ), 0.43 eV (19%) in rev-vdW-DF2, 0.49 eV (21%) in RPBE. Of 8 differences over 0.3 eV between those cases, r²SCAN+rVV10 had the right sign in 8, and was off by 0.63 eV (39%) on average. Most of the references rest on desorption peaks with an assumed prefactor, and are uncertain by about 15%. The largest misses, on diamond, are each for one mechanism. RPBE has no dispersion term, so can put a state that dispersion binds, as it does a large adsorbed molecule, far too high. The methods' agreement is therefore also counted without it."], "members": [{"member": "H", "note": "No saddle was found. Its own record lists a doubt.", "r²SCAN+rVV10": 2.24, "HSE06-D3(BJ)": 2.34, "rev-vdW-DF2": 2.05, "RPBE": 1.73}, {"member": "none", "r²SCAN+rVV10": 1.45, "HSE06-D3(BJ)": 1.42, "rev-vdW-DF2": 1.15, "RPBE": 0.8}], "agreement": {"margin": 0.03, "all methods but RPBE": {"on_each_member's_sign": {"agree": 2, "disagree": 0}, "on_each_pair's_order": {"agree": 1, "disagree": 0}}, "all methods": {"on_each_member's_sign": {"agree": 2, "disagree": 0}, "on_each_pair's_order": {"agree": 1, "disagree": 0}}, "HSE06-D3(BJ) against r²SCAN+rVV10": {"on_each_member's_sign": {"agree": 2, "disagree": 0}, "on_each_pair's_order": {"agree": 1, "disagree": 0}, "mean_difference": 0.035, "mean_absolute_difference_as_percent_of_the_mean_size": 3.5, "mean_absolute_difference_in_changes_between_members_as_percent_of_their_mean_size": 16.5}, "rev-vdW-DF2 against r²SCAN+rVV10": {"on_each_member's_sign": {"agree": 2, "disagree": 0}, "on_each_pair's_order": {"agree": 1, "disagree": 0}, "mean_difference": -0.245, "mean_absolute_difference_as_percent_of_the_mean_size": 13.3, "mean_absolute_difference_in_changes_between_members_as_percent_of_their_mean_size": 13.9}, "RPBE against r²SCAN+rVV10": {"on_each_member's_sign": {"agree": 2, "disagree": 0}, "on_each_pair's_order": {"agree": 1, "disagree": 0}, "mean_difference": -0.58, "mean_absolute_difference_as_percent_of_the_mean_size": 31.4, "mean_absolute_difference_in_changes_between_members_as_percent_of_their_mean_size": 17.7}}}, {"quantity": "the reaction energy, in eV", "methods_and_checks": ["Plane-wave PAW DFT on slabs in the DFT code, with no zero-point terms. A learned potential proposed the structures, r²SCAN+rVV10 converged them, and any other method is a single point on those. This sort of step missed our check against measurements. Against 6 measured barriers to the desorption of H₂ from Si, Ge and diamond, and of HCl and HBr from Ge, with zero-point terms added and the lowest of our mechanisms for each, r²SCAN+rVV10 was off by 0.33 eV on average (15% of their mean size), and too high in 4. On the same structures the error was 0.34 eV (15%) in HSE06-D3(BJ), 0.43 eV (19%) in rev-vdW-DF2, 0.49 eV (21%) in RPBE. Of 8 differences over 0.3 eV between those cases, r²SCAN+rVV10 had the right sign in 8, and was off by 0.63 eV (39%) on average. Most of the references rest on desorption peaks with an assumed prefactor, and are uncertain by about 15%. The largest misses, on diamond, are each for one mechanism. RPBE has no dispersion term, so can put a state that dispersion binds, as it does a large adsorbed molecule, far too high. The methods' agreement is therefore also counted without it."], "members": [{"member": "H", "note": "Its own record lists a doubt.", "r²SCAN+rVV10": 2.24, "HSE06-D3(BJ)": 2.34, "rev-vdW-DF2": 2.05, "RPBE": 1.73}, {"member": "none", "r²SCAN+rVV10": 1.45, "HSE06-D3(BJ)": 1.42, "rev-vdW-DF2": 1.15, "RPBE": 0.78}], "agreement": {"margin": 0.03, "all methods but RPBE": {"on_each_member's_sign": {"agree": 2, "disagree": 0}, "on_each_pair's_order": {"agree": 1, "disagree": 0}}, "all methods": {"on_each_member's_sign": {"agree": 2, "disagree": 0}, "on_each_pair's_order": {"agree": 1, "disagree": 0}}, "HSE06-D3(BJ) against r²SCAN+rVV10": {"on_each_member's_sign": {"agree": 2, "disagree": 0}, "on_each_pair's_order": {"agree": 1, "disagree": 0}, "mean_difference": 0.035, "mean_absolute_difference_as_percent_of_the_mean_size": 3.5, "mean_absolute_difference_in_changes_between_members_as_percent_of_their_mean_size": 16.5}, "rev-vdW-DF2 against r²SCAN+rVV10": {"on_each_member's_sign": {"agree": 2, "disagree": 0}, "on_each_pair's_order": {"agree": 1, "disagree": 0}, "mean_difference": -0.245, "mean_absolute_difference_as_percent_of_the_mean_size": 13.3, "mean_absolute_difference_in_changes_between_members_as_percent_of_their_mean_size": 13.9}, "RPBE against r²SCAN+rVV10": {"on_each_member's_sign": {"agree": 2, "disagree": 0}, "on_each_pair's_order": {"agree": 1, "disagree": 0}, "mean_difference": -0.59, "mean_absolute_difference_as_percent_of_the_mean_size": 32.0, "mean_absolute_difference_in_changes_between_members_as_percent_of_their_mean_size": 20.3}}}]}